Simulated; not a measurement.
{"material": "amorphous SiO₂/largely crystalline HfO₂ with an oxide layer of 75% In and 25% Ti", "family": "dipole layers between amorphous silica and largely crystalline hafnia", "design": {"dopant": "In", "codopant": "Ti", "share": 25}, "added_cations_1e14_per_cm2": {"In": 5.44, "Ti": 1.81}, "method": "Learned potentials made this structure. NEP89 quenched the two films, and PET-MAD relaxed them, and then, with every mass set to 25 u, melted the middle of the stack at 5000 K, held it at 3200 K for 4.5 ps, cooled it to 1400 K in 9 ps and then to 100 K, and relaxed it. r²SCAN at 500 eV (PAW, Γ point, dipole correction) then relaxed it for up to 12 steps, towards 0.12 eV/Å. Atoms tagged 0 stayed where the potentials put them, and those tagged 2 moved as one body. The undoped stacks' and crystalline oxides' values were calculated beforehand in the DFT code, with the same PAW files. A threshold shift is the vacuum step of a blank, which is the same stack with a layer of HfO₂, less this stack's.", "check_against_measurements": "This method missed its check: for six elements, differences between mean shifts were 0.32 V off, where 0.25 was allowed and predicting no change gives 0.44. That supports a large change's direction, and not its size. The other quantities are unchecked. No measured shift was compared for In. Measured with Ti alone, in other stacks: about +0.25 V for 1 nm of its oxide (Maeng et al., Applied Physics Letters 96, 082905, 2010).", "limits": "There is no silicon channel, gate metal or fixed charge, and the layer was put at the interface by hand. The potentials have no explicit long-range electrostatics. PET-MAD's energies favour large dipoles more than r²SCAN's do, so it probably exaggerates differences between layers. The slab's free faces can set its gap. The melt's height is fixed by an assumed volume for each oxide, which the added thickness mostly repeats.", "note": "This is one small glass. Its step scatters from glass to glass by 0.6 to 1.2 V, depending on the layer, so only the mean of many is a prediction. A state's shares are as the DFT code divides it among the atoms, and another division would give other shares.", "zero_of_the_shifts": "The blank only adds HfO₂ to HfO₂, which should shift nothing, yet its vacuum step lies 0.26 ± 0.05 V from that of the stack with no layer, for an unknown cause. So the zero of these shifts is unsure by about that much, and those from the blank were mostly more negative than the measured ones. This layer's mean shift is negative from the blank and positive from the stack with no layer, so the calculation doesn't show which way it moves a threshold.", "threshold_shift_of_all_cells_V": {"mean": -0.043, "standard_error": 0.065, "cells": 127, "mean_from_the_stack_with_no_layer": 0.22}, "r2SCAN": {"vacuum_step_hafnia_less_silica_eV": -2.276, "slab_gap_eV": 3.156, "highest_filled_state_shares": {"Si": 0.0, "O": 0.94, "Hf": 0.05, "In": 0.0, "Ti": 0.0}, "lowest_empty_state_shares": {"Si": 0.01, "O": 0.23, "Hf": 0.03, "In": 0.05, "Ti": 0.67}, "threshold_shift_V": -0.029, "largest_force_left_eV_per_angstrom": 0.106, "dopants": {"In": {"effective_coordination_number": 5.05, "oxygen_bond_angstrom": 2.145, "share_of_its_oxygens_on_Si": 0.5, "share_of_its_oxygens_on_Hf": 0.58}, "Ti": {"effective_coordination_number": 4.18, "oxygen_bond_angstrom": 1.877, "share_of_its_oxygens_on_Si": 0.5, "share_of_its_oxygens_on_Hf": 0.5}}, "Si_O_Si_bridges": 39, "oxygens_on_one_Si": 18, "O_O_bonds": 0}, "structure_from_the_learned_potentials": {"cell_angstrom": [10.5, 10.5, 29.0], "elements": "Si O Si Si Si O O Si O O Si O O O O O Si O Si O O O O Si O Si Si O O O O Si O O O Si Si Si O O O Si Si Si Si O Si O O O O O O Si O O Si O O O O O O O O O Si O O Si O O Hf Hf O O O O Hf O Hf O O O O O O O Hf O O O O Hf Hf O O O Hf Hf O O Hf Hf O O O Hf O O O O O O O Hf Hf O Hf O O O O O O O O Hf O Hf O Hf Hf O O Hf O Hf O Hf O Hf Hf O O O O In O O In O Ti O In O O In O O In O O Ti In", "tags": "000101000001100001110101011000110100001110110110101011000011010011101011212221211122111211212222122122212211221122212211112211121211211221221111111111111111111111111", "positions_angstrom": [[4.517, 4.554, 6.266], [3.075, 4.313, 6.959], [4.161, 9.939, 6.283], [10.483, 7.377, 11.692], [8.043, 7.101, 6.349], [6.206, 2.409, 11.202], [4.951, 3.144, 5.609], [3.866, 0.668, 8.764], [1.1, 3.578, 8.626], [8.564, 9.489, 8.714], [5.426, 1.963, 6.626], [8.557, 10.197, 11.424], [8.332, 9.978, 14.239], [9.339, 2.092, 8.354], [1.422, 2.11, 6.519], [8.844, 5.83, 5.752], [1.598, 0.598, 7.099], [9.728, 7.349, 17.716], [4.623, 2.013, 11.461], [6.862, 8.416, 10.61], [9.036, 8.365, 6.411], [5.945, 6.44, 12.373], [6.899, 2.22, 7.192], [0.378, 4.074, 14.62], [2.257, 0.732, 8.578], [5.78, 8.039, 11.767], [8.352, 9.056, 10.293], [7.51, 6.721, 7.846], [4.508, 1.939, 7.98], [8.569, 0.456, 6.457], [1.528, 7.687, 11.221], [2.902, 7.739, 12.064], [5.689, 4.797, 7.373], [3.802, 3.399, 11.213], [2.621, 10.382, 6.064], [6.006, 6.187, 8.145], [9.541, 4.578, 6.468], [8.461, 1.982, 6.973], [5.77, 9.025, 13.01], [5.724, 5.967, 9.69], [9.484, 7.927, 10.565], [9.264, 9.726, 7.247], [7.255, 2.923, 12.316], [5.501, 7.848, 16.238], [1.624, 3.633, 7.073], [8.015, 4.235, 11.727], [8.899, 0.297, 12.926], [5.227, 0.574, 5.811], [7.043, 8.393, 16.173], [0.638, 4.596, 6.208], [8.136, 1.741, 12.916], [5.017, 7.252, 7.424], [10.484, 0.493, 13.102], [2.991, 5.404, 14.15], [9.304, 4.631, 8.101], [4.519, 5.859, 5.275], [5.155, 7.275, 5.798], [0.322, 10.137, 7.292], [10.28, 5.781, 11.729], [3.123, 6.199, 12.676], [6.736, 7.377, 5.414], [6.548, 3.732, 16.168], [4.384, 8.617, 5.376], [4.37, 9.854, 7.922], [4.234, 7.891, 11.135], [10.053, 3.43, 10.587], [9.628, 4.331, 11.858], [8.979, 3.137, 5.951], [2.518, 0.472, 14.891], [10.008, 3.449, 8.986], [4.223, 0.843, 10.36], [7.951, 6.27, 14.29], [3.644, 2.859, 22.205], [1.784, 6.562, 19.52], [8.887, 1.448, 21.72], [3.646, 1.487, 23.679], [1.897, 3.977, 21.903], [3.565, 0.069, 19.667], [0.145, 2.862, 22.2], [7.179, 2.609, 20.033], [5.543, 0.976, 19.662], [5.423, 2.325, 18.163], [5.392, 1.448, 21.719], [3.642, 6.746, 23.65], [1.917, 0.101, 17.62], [0.183, 0.051, 19.58], [5.458, 10.167, 18.03], [1.899, 9.233, 21.891], [5.26, 6.572, 19.573], [7.118, 7.355, 19.92], [7.144, 4.307, 23.724], [4.386, 4.616, 14.246], [3.641, 4.304, 23.725], [0.147, 8.117, 22.171], [5.392, 5.455, 23.289], [8.893, 3.974, 21.908], [8.895, 2.434, 17.995], [3.65, 9.543, 23.709], [8.897, 0.192, 23.297], [0.105, 9.165, 18.023], [5.392, 3.975, 21.913], [0.146, 4.307, 23.718], [7.147, 8.113, 22.175], [3.87, 3.654, 18.427], [0.144, 6.747, 23.643], [5.39, 6.702, 21.697], [3.645, 2.599, 20.082], [9.022, 6.651, 19.51], [5.402, 9.231, 21.894], [1.896, 6.706, 21.693], [4.512, 1.556, 13.035], [7.262, 0.041, 19.897], [7.142, 1.489, 23.681], [0.148, 9.544, 23.709], [0.146, 1.488, 23.67], [8.88, 1.122, 19.581], [3.648, 8.114, 22.173], [7.142, 6.747, 23.652], [7.162, 3.568, 18.1], [3.652, 7.92, 19.933], [1.877, 4.25, 14.027], [1.35, 5.404, 17.698], [8.888, 6.703, 21.694], [7.151, 9.544, 23.714], [0.164, 5.427, 19.955], [5.444, 6.593, 15.261], [1.921, 7.928, 17.885], [1.896, 5.455, 23.282], [0.151, 8.009, 19.97], [7.142, 2.86, 22.206], [0.123, 2.522, 20.114], [5.259, 2.807, 15.034], [8.894, 5.454, 23.284], [10.455, 5.466, 15.389], [8.505, 5.015, 18.488], [5.399, 0.192, 23.298], [1.9, 1.45, 21.718], [2.005, 1.756, 16.281], [8.897, 9.232, 21.892], [1.9, 0.193, 23.295], [6.482, 3.66, 13.551], [1.842, 1.24, 19.636], [3.672, 9.215, 18.134], [5.0, 7.485, 17.768], [9.974, 3.75, 13.329], [0.248, 8.569, 15.801], [3.619, 2.936, 16.327], [4.432, 10.167, 14.113], [5.652, 4.843, 18.674], [10.296, 8.007, 13.174], [1.071, 9.605, 14.081], [5.834, 0.914, 15.348], [6.38, 5.607, 14.052], [3.402, 5.352, 19.497], [7.119, 10.416, 16.628], [4.347, 8.97, 15.944], [1.887, 2.718, 18.199], [4.677, 5.178, 11.165], [8.92, 10.263, 17.681], [0.452, 2.854, 15.696], [10.444, 3.899, 18.49], [2.836, 8.869, 13.203], [2.464, 6.463, 15.278], [0.978, 6.635, 16.391], [8.811, 8.055, 14.823]]}, "structure_after_r2SCAN": {"cell_angstrom": [10.5, 10.5, 29.0], "elements": "Si O Si Si Si O O Si O O Si O O O O O Si O Si O O O O Si O Si Si O O O O Si O O O Si Si Si O O O Si Si Si Si O Si O O O O O O Si O O Si O O O O O O O O O Si O O Si O O Hf Hf O O O O Hf O Hf O O O O O O O Hf O O O O Hf Hf O O O Hf Hf O O Hf Hf O O O Hf O O O O O O O Hf Hf O Hf O O O O O O O O Hf O Hf O Hf Hf O O Hf O Hf O Hf O Hf Hf O O O O In O O In O Ti O In O O In O O In O O Ti In", "tags": "000101000001100001110101011000110100001110110110101011000011010011101011212221211122111211212222122122212211221122212211112211121211211221221111111111111111111111111", "positions_angstrom": [[4.517, 4.554, 6.266], [3.075, 4.313, 6.959], [4.161, 9.939, 6.283], [10.394, 7.47, 11.514], [8.043, 7.101, 6.349], [6.144, 2.502, 10.822], [4.951, 3.144, 5.609], [3.866, 0.668, 8.764], [1.1, 3.578, 8.626], [8.564, 9.489, 8.714], [5.426, 1.963, 6.626], [8.481, 10.239, 11.347], [8.288, 10.201, 14.121], [9.339, 2.092, 8.354], [1.422, 2.11, 6.519], [8.844, 5.83, 5.752], [1.598, 0.598, 7.099], [9.554, 7.729, 17.158], [4.57, 2.17, 11.177], [6.701, 8.57, 10.434], [9.036, 8.365, 6.411], [5.8, 6.652, 12.263], [6.899, 2.22, 7.192], [0.169, 4.46, 14.386], [2.257, 0.732, 8.578], [5.636, 8.185, 11.588], [8.222, 9.09, 10.237], [7.51, 6.721, 7.846], [4.508, 1.939, 7.98], [8.569, 0.456, 6.457], [1.351, 7.931, 10.902], [2.761, 7.954, 11.688], [5.689, 4.797, 7.373], [3.72, 3.494, 10.851], [2.621, 10.382, 6.064], [6.006, 6.187, 8.145], [9.541, 4.578, 6.468], [8.461, 1.982, 6.973], [5.667, 9.226, 12.794], [5.712, 5.991, 9.684], [9.216, 7.854, 10.524], [9.264, 9.726, 7.247], [7.163, 3.102, 11.913], [5.368, 8.11, 15.828], [1.624, 3.633, 7.073], [7.981, 4.377, 11.32], [8.765, 0.511, 12.757], [5.227, 0.574, 5.811], [6.904, 8.625, 15.815], [0.638, 4.596, 6.208], [7.949, 1.921, 12.649], [5.017, 7.252, 7.424], [10.333, 0.829, 12.915], [2.815, 5.615, 13.718], [9.304, 4.631, 8.101], [4.519, 5.859, 5.275], [5.155, 7.275, 5.798], [0.322, 10.137, 7.292], [10.343, 5.856, 11.586], [2.908, 6.389, 12.258], [6.736, 7.377, 5.414], [6.438, 4.193, 15.507], [4.384, 8.617, 5.376], [4.37, 9.854, 7.922], [4.135, 8.119, 10.862], [10.105, 3.42, 10.59], [9.559, 4.466, 11.683], [8.979, 3.137, 5.951], [2.413, 0.804, 14.448], [10.008, 3.449, 8.986], [4.185, 0.818, 10.345], [7.861, 6.495, 14.072], [3.54, 3.196, 21.67], [1.7, 6.85, 19.037], [8.783, 1.785, 21.185], [3.542, 1.824, 23.145], [1.793, 4.314, 21.368], [3.466, 0.418, 19.189], [0.041, 3.2, 21.666], [7.051, 2.978, 19.472], [5.436, 1.358, 19.112], [5.33, 2.683, 17.551], [5.289, 1.786, 21.184], [3.538, 7.084, 23.116], [1.798, 0.441, 17.154], [0.087, 0.392, 19.132], [5.355, 10.51, 17.54], [1.795, 9.571, 21.356], [5.16, 6.864, 19.088], [7.022, 7.655, 19.395], [7.041, 4.645, 23.189], [4.194, 4.808, 13.741], [3.537, 4.642, 23.19], [0.044, 8.454, 21.636], [5.289, 5.792, 22.754], [8.789, 4.311, 21.374], [8.713, 2.727, 17.431], [3.546, 9.88, 23.174], [8.794, 0.53, 22.762], [0.034, 9.51, 17.583], [5.288, 4.312, 21.378], [0.043, 4.644, 23.183], [7.043, 8.451, 21.641], [3.771, 4.005, 17.899], [0.04, 7.084, 23.108], [5.286, 7.039, 21.162], [3.614, 2.938, 19.546], [8.91, 6.96, 18.953], [5.298, 9.569, 21.359], [1.793, 7.044, 21.158], [4.464, 1.842, 12.784], [7.143, 0.406, 19.393], [7.038, 1.826, 23.146], [0.045, 9.882, 23.174], [0.043, 1.825, 23.136], [8.762, 1.46, 19.051], [3.545, 8.452, 21.638], [7.038, 7.084, 23.117], [7.048, 3.909, 17.496], [3.551, 8.244, 19.459], [1.643, 4.502, 13.701], [1.338, 5.727, 17.216], [8.785, 7.04, 21.159], [7.047, 9.881, 23.18], [0.043, 5.738, 19.386], [5.273, 6.744, 15.028], [1.842, 8.233, 17.439], [1.792, 5.792, 22.747], [0.035, 8.315, 19.429], [7.038, 3.198, 21.671], [0.003, 2.881, 19.55], [5.107, 3.004, 14.538], [8.79, 5.792, 22.749], [10.336, 5.914, 15.038], [8.411, 5.339, 17.891], [5.296, 0.53, 22.763], [1.796, 1.788, 21.183], [1.855, 2.082, 15.817], [8.793, 9.569, 21.357], [1.796, 0.53, 22.76], [6.27, 3.91, 13.008], [1.741, 1.565, 19.131], [3.595, 9.549, 17.69], [4.864, 7.834, 17.363], [9.658, 4.0, 13.234], [0.3, 8.916, 15.441], [3.477, 3.221, 15.808], [4.298, 10.41, 13.738], [5.558, 5.189, 18.096], [10.244, 8.169, 12.97], [0.986, 9.874, 13.665], [5.753, 1.186, 14.952], [6.334, 5.734, 13.954], [3.329, 5.66, 19.034], [7.098, 10.674, 16.12], [4.208, 9.224, 15.517], [1.837, 3.036, 17.72], [4.643, 5.239, 11.174], [8.854, 10.572, 17.244], [0.266, 3.329, 15.559], [10.346, 4.207, 17.87], [2.715, 9.088, 12.836], [2.426, 6.732, 14.834], [1.019, 7.034, 15.958], [8.806, 8.207, 14.702]]}, "run_times": ["melt and quench of 2 cells with the learned potential PET-MAD, 64 runs (165 atoms): 2,012 to 5,506 s each on 4 vCPUs (AMD EPYC, Intel Xeon).", "r²SCAN relaxation, 127 runs (165 atoms): 102 to 1,129 s each on 16 vCPUs (AMD EPYC, Intel Xeon).", "HSE06 single point, 4 runs (165 atoms): 474 to 1,427 s each on 16 vCPUs (AMD EPYC, Intel Xeon)."]}